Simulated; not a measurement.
{"formula": "CH4N8O4", "space_group": "Pc", "property": "electric field gradients and quadrupole couplings", "method": {"name": "r²SCAN+rVV10", "program": "dft", "known_error": "In our tests on 74 crystals, 83 quadrupole couplings of various elements lay typically 10% from the measured ones, and within 25% four times in five, though small ones can be far off."}, "notes": ["The gradients are for atoms at rest. Vzz is the tensor's principal value of largest size. A coupling is the size of eQVzz/h, for the isotope's tabulated quadrupole moment Q (Stone, IAEA, INDC(NDS)-0833, 2021). A site's number counts its element's sites in the structure's order.", "Our tests had no ²H, and no ¹⁴N in a molecule. Where water or a CH₃, NH₃ or NH₄ group turns, a measured coupling is an average, and can be far smaller.", "The remaining notes are on the crystal's structure and ground state.", "In a crystal of molecules, the gap in r²SCAN+rVV10 was typically 35 to 45% narrower than by G₀W₀ in our tests."], "caution": "Some of these results are doubtful; see the notes after them.", "structure": {"cell": {"a": 4.507, "b": 9.402, "c": 8.915, "beta": 119.33}, "sites": [["C", "2a", 0.0002, 0.2215, 0.0004], ["H", "2a", 0.0944, 0.1989, 0.2624], ["H", "2a", 0.1575, 0.3688, 0.8872], ["H", "2a", 0.3044, 0.3913, 0.1081], ["H", "2a", 0.7535, 0.1334, 0.7462], ["O", "2a", 0.1074, 0.2334, 0.6802], ["O", "2a", 0.2627, 0.1877, 0.491], ["O", "2a", 0.3929, 0.4661, 0.3255], ["O", "2a", 0.7174, 0.4475, 0.601], ["N", "2a", 0.0737, 0.2501, 0.5364], ["N", "2a", 0.168, 0.3346, 0.9976], ["N", "2a", 0.6438, 0.4154, 0.454], ["N", "2a", 0.6733, 0.0299, 0.9266], ["N", "2a", 0.7773, 0.0514, 0.085], ["N", "2a", 0.8077, 0.132, 0.8713], ["N", "2a", 0.8288, 0.3277, 0.4075], ["N", "2a", 0.9798, 0.1678, 0.135]], "relaxed_in": "r²SCAN+rVV10", "starting_structure": "a measured one from the Crystallography Open Database"}, "values": {"sites": {"C": {"Vzz_1e21_V_per_m2": 1.32, "asymmetry": 0.91}, "H1": {"Vzz_1e21_V_per_m2": 2.65, "asymmetry": 0.2, "isotope": "2H", "quadrupole_coupling_size_MHz": 0.183, "highest_NQR_line_MHz": 0.146}, "H2": {"Vzz_1e21_V_per_m2": 3.34, "asymmetry": 0.16, "isotope": "2H", "quadrupole_coupling_size_MHz": 0.231, "highest_NQR_line_MHz": 0.182}, "H3": {"Vzz_1e21_V_per_m2": 3.12, "asymmetry": 0.18, "isotope": "2H", "quadrupole_coupling_size_MHz": 0.216, "highest_NQR_line_MHz": 0.172}, "H4": {"Vzz_1e21_V_per_m2": 3.2, "asymmetry": 0.16, "isotope": "2H", "quadrupole_coupling_size_MHz": 0.221, "highest_NQR_line_MHz": 0.175}, "O1": {"Vzz_1e21_V_per_m2": -21.3, "asymmetry": 0.9, "isotope": "17O", "quadrupole_coupling_size_MHz": 13.2, "highest_NQR_line_MHz": 3.54}, "O2": {"Vzz_1e21_V_per_m2": 21.2, "asymmetry": 0.79, "isotope": "17O", "quadrupole_coupling_size_MHz": 13.1, "highest_NQR_line_MHz": 3.59}, "O3": {"Vzz_1e21_V_per_m2": 20.6, "asymmetry": 0.92, "isotope": "17O", "quadrupole_coupling_size_MHz": 12.8, "highest_NQR_line_MHz": 3.42}, "O4": {"Vzz_1e21_V_per_m2": -21.5, "asymmetry": 0.84, "isotope": "17O", "quadrupole_coupling_size_MHz": 13.3, "highest_NQR_line_MHz": 3.6}, "N1": {"Vzz_1e21_V_per_m2": -0.81, "asymmetry": 0.88, "Vzz_axis": "at 78° to its shortest bond (to O)", "isotope": "14N", "quadrupole_coupling_size_MHz": 0.402, "highest_NQR_line_MHz": 0.39}, "N2": {"Vzz_1e21_V_per_m2": -7.7, "asymmetry": 0.57, "Vzz_axis": "at 89° to the line to its nearest atom, an H", "isotope": "14N", "quadrupole_coupling_size_MHz": 3.8, "highest_NQR_line_MHz": 3.4}, "N3": {"Vzz_1e21_V_per_m2": -0.76, "asymmetry": 0.31, "Vzz_axis": "at 84° to its shortest bond (to O)", "isotope": "14N", "quadrupole_coupling_size_MHz": 0.378, "highest_NQR_line_MHz": 0.313}, "N4": {"Vzz_1e21_V_per_m2": -9.39, "asymmetry": 0.6, "Vzz_axis": "at 46° to its shortest bond (to N)", "isotope": "14N", "quadrupole_coupling_size_MHz": 4.64, "highest_NQR_line_MHz": 4.18}, "N5": {"Vzz_1e21_V_per_m2": -9.25, "asymmetry": 0.63, "Vzz_axis": "at 47° to its shortest bond (to N)", "isotope": "14N", "quadrupole_coupling_size_MHz": 4.57, "highest_NQR_line_MHz": 4.15}, "N6": {"Vzz_1e21_V_per_m2": -7.3, "asymmetry": 0.76, "Vzz_axis": "at 90° to the line to its nearest atom, an H", "isotope": "14N", "quadrupole_coupling_size_MHz": 3.61, "highest_NQR_line_MHz": 3.4}, "N7": {"Vzz_1e21_V_per_m2": 11.0, "asymmetry": 0.27, "Vzz_axis": "at 33° to its shortest bond (to N)", "isotope": "14N", "quadrupole_coupling_size_MHz": 5.42, "highest_NQR_line_MHz": 4.42}, "N8": {"Vzz_1e21_V_per_m2": -7.06, "asymmetry": 0.86, "Vzz_axis": "at 90° to the line to its nearest atom, an H", "isotope": "14N", "quadrupole_coupling_size_MHz": 3.49, "highest_NQR_line_MHz": 3.37}}}, "ground_state": {"method": "r²SCAN+rVV10", "program": "dft", "energy_above_hull_meV_per_atom": 574, "magnetic_order": "none"}, "notes_on_the_results": {"notes": ["By Löwdin's projections, N4's p orbital along the axis of Vzz holds 1.47 electrons, and the two across it 1.04 each on average; N5's p orbital along the axis of Vzz holds 1.47 electrons, and the two across it 1.05 each on average; N7's p orbital along the axis of Vzz holds 0.90 electrons, and the two across it 1.41 each on average. These counts move charge from anions to cations, so they compare only between sites with like neighbours, and to about 0.03 electron. In our tests such counts followed large changes of a gradient, but not always those of about 10%.", "Where the asymmetry is near 1, Vzz's sign and axis say little."]}, "run_times": {"this_property": ["r²SCAN+rVV10 single point with electric field gradients (34 atoms, 120 k-points): 15 s on 16 vCPUs (AMD EPYC).", "r²SCAN+rVV10 single point (34 atoms, 120 k-points): 35 s on 16 vCPUs (Intel Xeon).", "Together these used 13 vCPU-minutes."]}}